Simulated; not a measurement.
{"formula": "Tl2Cu2UTe4", "space_group": "C2/m", "property": "magnetic ground state among collinear orders", "method": {"name": "r²SCAN+rVV10", "program": "dft", "known_error": "On compounds of Ce, Yb and the actinides in our tests, it told rightly whether a magnet has a net moment or is an antiferromagnet in 29 of 41, and gave moments to 30 of 43 that have no magnetic order. Its competing phases and elements may have used any of our builds. Put on one zero, their energies agreed within 0.13 meV per atom in nine of ten, but about one magnetic run in fifty ended in another state."}, "notes": ["The moments are spins alone, and a site's is that within a sphere whose radius is about 0.4 of its atom's shortest bond.", "A label such as Te1 counts that element's sites, in the structure's order.", "The values with spin–orbit coupling rest on a further run, with no atom moved and the spins started along c. All the others leave it out. A small change in an actinide's spin doesn't show that the coupling matters little.", "A partly filled 5f shell has several states in r²SCAN, and a calculation can end in one that is up to 0.1 eV per atom above the lowest, with another gap and another ranking of the magnetic orders. In our tests, r²SCAN's volumes for metals with moments on uranium ran from 4% too small to 7% too large.", "The moments on uranium are the spins alone, without the orbital moment, which opposes the spin and is usually as large or larger. The real moments on uranium, and their order, may be quite different, and in many such metals they vanish.", "DFT can miss strong correlation in the 5f bands of uranium, so the real states at the Fermi level may be quite different.", "r²SCAN+rVV10 can give a metal moments that are too large, or that the real one lacks, and can choose the wrong order."], "caution": "Some of these results are doubtful; see the notes after them.", "structure": {"cell": {"a": 15.541, "b": 4.267, "c": 8.38, "beta": 109.6}, "sites": [["Tl", "4i", 0.1352, 0, 0.5611], ["Cu", "4i", 0.313, 0, 0.0038], ["U", "2a", 0, 0, 0], ["Te", "4i", 0.2051, 0, 0.1918], ["Te", "4i", 0.4746, 0, 0.2413]], "relaxed_in": "r²SCAN+rVV10", "starting_structure": "a calculated one from the Alexandria database"}, "values": {"magnetic_order": "antiferromagnetic", "kind_of_order_is_decided_in_this_method": true, "net_moment_μB_per_formula_unit": 0.0, "site_moments_μB": {"U": [2.27, -2.27], "Te1": [0.03, -0.03], "Te2": [0.05, -0.05]}, "with_spin_orbit": {"sizes_of_spin_moments_μB": {"U": 2.09}}, "without_it_on_the_same_k_points": {"sizes_of_spin_moments_μB": {"U": 2.28}}, "list_of_orders": [{"order": "the ground state's order (spins opposed in none of the U–U pairs at 4.27 Å, all at 8.07 Å and none at 8.37 Å)", "energy_meV_per_magnetic_atom": -5.1}, {"order": "spins opposed in none of the U–U pairs at 4.27 Å, all at 8.07 Å and all at 8.37 Å", "energy_meV_per_magnetic_atom": -4.9}, {"order": "spins opposed in none of the U–U pairs at 4.27 Å, all at 8.07 Å and half at 8.37 Å", "energy_meV_per_magnetic_atom": -3.3}, {"order": "parallel spins", "energy_meV_per_magnetic_atom": 0}, {"order": "spins opposed in all of the U–U pairs at 4.27 Å, half at 8.07 Å and none at 8.37 Å", "energy_meV_per_magnetic_atom": 8.6}]}, "ground_state": {"method": "r²SCAN+rVV10", "program": "dft", "energy_above_hull_meV_per_atom": 7}, "notes_on_the_results": {"notes": ["By their coarse meshes of k-points, the list's energies can be several meV off.", "Spins are parallel out to 4.27 Å, and opposed in all of the U–U pairs at 8.06 Å and in none at 8.38 Å. The spins form alternating (100) layers, 7.3 Å apart.", "This is the lowest state found from nine collinear starts. The list's distances and energies, per U, are from rougher runs with fewer k-points, on the structure relaxed from parallel spins. With the two compared states relaxed and with the full k-points, this state lies 4.6 meV per U below parallel spins. The list leaves out further states, from +0.2 up."]}}